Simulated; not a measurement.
{"formula": "Ti8ON4", "space_group": "P-4m2", "property": "phonon spectrum", "method": {"name": "harmonic phonons by finite displacements in r²SCAN", "program": "The DFT code for the forces and phonopy 4.13 for the interpolation, with our own scripts for the force constants and sums", "known_error": "In our tests on crystals that r²SCAN makes metals without moments, the entropy at 298 K was typically 2% from the measured one and at worst 13% too low (13 crystals), the highest optical frequency at Γ, without any longitudinal shift, typically 4% and at worst 14% (14), and the zone's boundary wasn't tested."}, "notes": ["The force constants are from frozen waves at 7 distinct wavevectors, on a superlattice that is at least 11 Å across.", "The electrons are smeared by 0.15 eV, which weakens any anomaly that comes from the Fermi surface.", "The sums over the modes are given whether or not the crystal survives to each temperature, and leave out anharmonicity, thermal expansion and the electrons' part.", "The k-points can move a metal's low modes far: in our tests a denser mesh raised one by half in one metal, and made a large imaginary one real in another.", "An instability that the Fermi surface causes between the calculated wavevectors could be missed, as could a weak one to a uniform strain.", "The Debye temperature is that of a Debye spectrum with the same mean frequency, and can lie far from the usual one, which rests on the sound waves.", "The dispersion's lines are in the reciprocal axes of the conventional cell, and run from Γ up to the wave that doubles the primitive cell. A point with * is interpolated, which is least sure for the lowest branches, and can make a real mode imaginary."], "structure": {"cell": {"a": 4.19, "c": 8.52}, "sites": [["Ti", "2e", 0, 0, 0.2495], ["Ti", "2f", 0.5, 0.5, 0.2566], ["Ti", "2g", 0, 0.5, 0.0122], ["Ti", "2g", 0, 0.5, 0.484], ["O", "1a", 0, 0, 0], ["N", "1c", 0.5, 0.5, 0.5], ["N", "1d", 0, 0, 0.5], ["N", "2g", 0, 0.5, 0.2497]], "relaxed_in": "r²SCAN", "starting_structure": "a calculated one, made by putting other elements into a structure from the Materials Project or the Crystallography Open Database and relaxing it with the learned potential PET-OMat"}, "values": {"has_imaginary_modes": false, "highest_frequency_cm-1": 658, "optical_frequencies_at_gamma_cm-1": [163, 163, 179, 179, 204, 204, 227, 231, 231, 240, 255, 255, 272, 276, 288, 288, 296, 296, 301, 305, 311, 477, 479, 479, 495, 544, 544, 544, 573, 573, 581, 581, 595, 595, 648, 657], "frequencies_at_zone_boundary_cm-1": {"M": [68, 68, 91, 208, 210, 214, 214, 224, 232, 233, 236, 236, 236, 245, 250, 264, 264, 270, 270, 322, 361, 376, 376, 377, 472, 472, 476, 495, 519, 541, 549, 554, 572, 577, 577, 621, 621, 635, 635], "A": [72, 72, 91, 183, 205, 205, 215, 226, 231, 233, 237, 239, 242, 242, 252, 265, 265, 265, 265, 342, 362, 362, 376, 376, 471, 471, 482, 485, 519, 539, 549, 559, 563, 576, 576, 616, 616, 634, 634], "Z": [86, 86, 100, 100, 129, 166, 193, 193, 218, 218, 229, 233, 233, 258, 258, 272, 280, 280, 293, 297, 297, 299, 300, 313, 470, 478, 478, 486, 543, 543, 547, 573, 573, 585, 585, 591, 591, 651, 658], "R": [123, 150, 157, 157, 162, 179, 185, 187, 198, 212, 219, 222, 228, 239, 249, 272, 279, 282, 285, 305, 309, 312, 317, 352, 474, 477, 485, 487, 533, 544, 549, 560, 567, 576, 578, 587, 589, 643, 647], "X": [148, 151, 153, 157, 173, 177, 179, 192, 197, 197, 208, 209, 225, 254, 254, 273, 279, 279, 282, 283, 319, 322, 330, 350, 471, 476, 478, 497, 531, 542, 548, 556, 568, 578, 581, 585, 589, 644, 647]}, "dispersion_cm-1": {"(ζ, 0, 0)": {"ζ = 0": [0, 0, 0, 163, 163, 179, 179, 204, 204, 227, 231, 231, 240, 255, 255, 272, 276, 288, 288, 296, 296, 301, 305, 311, 477, 479, 479, 495, 544, 544, 544, 573, 573, 581, 581, 595, 595, 648, 657], "ζ = 1/4*": [65, 96, 133, 165, 167, 177, 180, 198, 205, 216, 231, 231, 237, 243, 262, 270, 278, 283, 284, 294, 300, 311, 314, 329, 473, 477, 481, 495, 534, 545, 557, 562, 573, 578, 583, 587, 593, 647, 652], "ζ = 1/2": [148, 151, 153, 157, 173, 177, 179, 192, 197, 197, 208, 209, 225, 254, 254, 273, 279, 279, 282, 283, 319, 322, 330, 350, 471, 476, 478, 497, 531, 542, 548, 556, 568, 578, 581, 585, 589, 644, 647]}, "(ζ, ζ, 0)": {"ζ = 0": [0, 0, 0, 163, 163, 179, 179, 204, 204, 227, 231, 231, 240, 255, 255, 272, 276, 288, 288, 296, 296, 301, 305, 311, 477, 479, 479, 495, 544, 544, 544, 573, 573, 581, 581, 595, 595, 648, 657], "ζ = 1/4*": [70, 131, 143, 146, 176, 192, 199, 201, 216, 221, 235, 240, 242, 255, 255, 260, 266, 278, 281, 292, 314, 335, 336, 343, 467, 479, 481, 495, 529, 559, 564, 565, 568, 576, 580, 582, 600, 644, 646], "ζ = 1/2": [68, 68, 91, 208, 210, 214, 214, 224, 232, 233, 236, 236, 236, 245, 250, 264, 264, 270, 270, 322, 361, 376, 376, 377, 472, 472, 476, 495, 519, 541, 549, 554, 572, 577, 577, 621, 621, 635, 635]}, "(0, 0, ζ)": {"ζ = 0": [0, 0, 0, 163, 163, 179, 179, 204, 204, 227, 231, 231, 240, 255, 255, 272, 276, 288, 288, 296, 296, 301, 305, 311, 477, 479, 479, 495, 544, 544, 544, 573, 573, 581, 581, 595, 595, 648, 657], "ζ = 1/4*": [47, 47, 76, 135, 135, 189, 189, 203, 214, 214, 231, 231, 236, 256, 256, 272, 284, 284, 284, 296, 297, 297, 308, 311, 473, 479, 479, 491, 543, 543, 545, 573, 573, 583, 583, 594, 594, 650, 658], "ζ = 1/2": [86, 86, 100, 100, 129, 166, 193, 193, 218, 218, 229, 233, 233, 258, 258, 272, 280, 280, 293, 297, 297, 299, 300, 313, 470, 478, 478, 486, 543, 543, 547, 573, 573, 585, 585, 591, 591, 651, 658]}}, "density_of_states": {"bin_width_cm-1": 40, "percent_of_modes": [0, 1, 4, 5, 8, 15, 13, 9, 6, 1, 0, 6, 5, 7, 15, 2, 4]}, "mean_frequency_cm-1": 357, "mean_frequency_by_element_cm-1": {"Ti": 252, "O": 449, "N": 543}, "debye_temperature_of_the_mean_frequency_K": 685, "widest_gap_cm-1": 89, "branch_groups": [{"branches": 24, "range_cm-1": [0, 377], "kinetic_energy_percent": {"Ti": 94}}, {"branches": 4, "range_cm-1": [466, 497], "kinetic_energy_percent": {"O": 66, "N": 24, "Ti": 10}}, {"branches": 9, "range_cm-1": [519, 621], "kinetic_energy_percent": {"N": 91}}, {"branches": 2, "range_cm-1": [634, 658], "kinetic_energy_percent": {"N": 91}}], "zero_point_energy_meV_per_atom": 66.4, "vibrational_free_energy_meV_per_atom": {"50 K": 66, "100 K": 65, "200 K": 58, "298 K": 43, "600 K": -38, "1000 K": -202}, "vibrational_entropy_J_per_K_mol_atoms": {"50 K": 0.6, "100 K": 3.4, "200 K": 11.0, "298 K": 17.9, "600 K": 32.9, "1000 K": 45.1}, "isochoric_heat_capacity_J_per_K_mol_atoms": {"50 K": 1.8, "100 K": 7.0, "200 K": 15.1, "298 K": 19.2, "600 K": 23.2, "1000 K": 24.3}, "isochoric_specific_heat_at_298_K_J_per_g_K": 0.548, "mean_on_site_force_constant_N_per_m": {"Ti": 209, "O": 197, "N": 253}, "rms_displacement_along_one_axis_at_298_K_Å": {"Ti": 0.067, "O": 0.067, "N": 0.062}, "rms_displacement_along_one_axis_at_0_K_Å": {"Ti": 0.041, "O": 0.051, "N": 0.05}, "rms_displacement_by_axis_at_298_K_Å": {"Ti": {"c": 0.06, "perpendicular to c": 0.071}, "O": {"c": 0.062, "perpendicular to c": 0.069}, "N": {"c": 0.062, "perpendicular to c": 0.062}}}, "ground_state": {"method": "r²SCAN", "program": "dft", "energy_above_hull_meV_per_atom": 53, "magnetic_order": "none"}, "notes_on_the_results": {"notes": ["The zone's boundary is listed only where a wave doubles the cell. The softest mode there has 99% of its kinetic energy on Ti, and moves the atoms mostly perpendicular to c. Ti moves furthest."]}, "run_times": {"this_property": ["r²SCAN single point (13 atoms, 576 k-points): 64 s on 4 vCPUs (Intel Xeon).", "r²SCAN single point, 80 runs: from 42 s (13 atoms, 576 k-points) to 7.7 min (52 atoms, 144 k-points) on 16 vCPUs, summing to 3.0 h.", "phonopy, phonon spectrum and thermal properties from given force constants (13 atoms): 2 s on 4 vCPUs (AMD EPYC).", "phonopy, phonon density of states from given force constants (13 atoms): 1 s on 4 vCPUs (AMD EPYC).", "phonopy, phonon dispersion from given force constants (13 atoms): 1 s on 4 vCPUs (AMD EPYC).", "Together these used 49 vCPU-hours."]}}